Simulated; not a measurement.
{"material": "amorphous B₀.₉Ti₀.₁O₁.₅₅ on GaAs", "family": "amorphous insulators on silicon, germanium and other cubic channels", "design": {"channel": "GaAs", "host": "B", "guest": "Ti", "share": 0.1, "nitrogen": 0}, "what": "one cell of amorphous B₀.₉Ti₀.₁O₁.₅₅", "formula": "Ti5B46O79", "method": "Quenched from the melt with the learned potential PET-MAD, which also gave the vibrations, and relaxed with its cell in r²SCAN (our DFT code). The gap with vibrations is from one snapshot, so its difference from the gap at rest is noisy. A gap is at Γ. It passes over one filled level for every 20 anions, and up to as many empty ones that are spread over fewer than ten atoms. The optical permittivity is from r²SCAN in VASP.", "check_against_measurements": {"summary": "This method failed its check, against internal photoemission from one group on 12 channels and photoemission from seven groups on silicon. Between channels, a change in the insulator's conduction edge over the channel's valence edge was 0.68 eV off (root mean square), where 0.5 was allowed and predicting no change gives 0.70. A change of insulator was 0.69 eV off for electrons, against 0.64, and 0.87 for holes, against 0.92. Without silica, both were about twice as far off as predicting no change. Against internal photoemission, the conduction edges of insulators other than silica lay 0.5 eV too low on silicon, on average, and 0.5 eV too high on germanium. Barriers for holes were 0.7 eV too high on average, and Al₂O₃'s and HfO₂'s on silicon 0.9 to 2.3 eV too high. Nine of the alloy channels weren't compared, SiGe among them. The channel's gap, which the barrier for electrons subtracts, is unchecked, as are the density, the permittivity and the bonds.", "properties": {}}, "caveats": ["By our own rule, a cell is partly crystallised if its cations' strongest Bragg peak is over half a perfect crystal's. Glassy ones have 0.15 to 0.4 of it, and some lie between.", "The hybrid's gaps of these glasses can miss those of real films by about 2 eV either way. Silica's is 9.9 eV against a measured 8.9 (Afanas'ev and Stesmans, 2000)."], "quench_ps": 14.7, "partly_crystallised": false, "density_g_cm3": 1.681, "optical_permittivity_zz": 2.164, "gap_ev": {"r2scan": 4.692, "hse06": 6.068, "dielectric_dependent_pbe0": 9.205, "dielectric_dependent_pbe0_with_vibrations": 8.64}, "cations": {"B": {"anions_around": 3.0, "median_bond_angstrom": 1.367}, "Ti": {"anions_around": 4.4, "median_bond_angstrom": 1.816}}, "largest_force_left_ev_angstrom": 0.052, "structure_from_learned_potential": {"lattice_angstrom": [[12.343, 0.0, 0.0], [0.0, 12.343, 0.0], [0.0, 0.0, 12.343]], "sites_fractional": [["B", 0.6174, 0.9968, 0.4643], ["B", 0.3189, 0.4053, 0.0445], ["B", 0.6203, 0.6012, 0.2059], ["O", 0.771, 0.3117, 0.1715], ["O", 0.5671, 0.3487, 0.6705], ["B", 0.1378, 0.1424, 0.9307], ["B", 0.0916, 0.6086, 0.487], ["B", 0.4175, 0.6369, 0.2086], ["O", 0.4762, 0.2518, 0.408], ["O", 0.6623, 0.9976, 0.5646], ["O", 0.1344, 0.5489, 0.5707], ["B", 0.4463, 0.043, 0.8002], ["O", 0.9045, 0.2559, 0.2954], ["O", 0.6307, 0.6131, 0.6137], ["O", 0.1177, 0.5828, 0.3826], ["O", 0.3977, 0.7077, 0.1249], ["O", 0.121, 0.9266, 0.9769], ["B", 0.472, 0.1443, 0.4333], ["B", 0.1797, 0.3194, 0.7283], ["O", 0.0288, 0.6978, 0.5027], ["B", 0.0175, 0.904, 0.2894], ["O", 0.4302, 0.4404, 0.7588], ["O", 0.5958, 0.7144, 0.8911], ["O", 0.1867, 0.4586, 0.252], ["O", 0.2206, 0.4293, 0.9994], ["B", 0.5506, 0.0385, 0.9639], ["O", 0.329, 0.5898, 0.2579], ["O", 0.9576, 0.8221, 0.0097], ["O", 0.2449, 0.0048, 0.1022], ["Ti", 0.7556, 0.6406, 0.6878], ["O", 0.3819, 0.9248, 0.3989], ["O", 0.5296, 0.3033, 0.8546], ["O", 0.069, 0.3976, 0.3898], ["B", 0.3898, 0.3167, 0.3856], ["O", 0.7734, 0.5451, 0.8009], ["O", 0.4538, 0.0419, 0.9119], ["B", 0.9382, 0.1924, 0.6121], ["O", 0.934, 0.1025, 0.6745], ["O", 0.1321, 0.189, 0.3175], ["B", 0.9545, 0.8863, 0.4676], ["B", 0.2146, 0.1109, 0.108], ["O", 0.7454, 0.0468, 0.0721], ["B", 0.2041, 0.9168, 0.0492], ["B", 0.2191, 0.4346, 0.8877], ["O", 0.7196, 0.7031, 0.0377], ["O", 0.6704, 0.957, 0.2196], ["O", 0.046, 0.139, 0.8707], ["B", 0.0839, 0.458, 0.6071], ["B", 0.548, 0.6149, 0.8808], ["B", 0.1264, 0.9616, 0.4377], ["O", 0.892, 0.8241, 0.5352], ["B", 0.3248, 0.0068, 0.4465], ["Ti", 0.9319, 0.063, 0.818], ["B", 0.9302, 0.7212, 0.5481], ["O", 0.3457, 0.4372, 0.1457], ["B", 0.4965, 0.3241, 0.9596], ["O", 0.5571, 0.0037, 0.0688], ["O", 0.6066, 0.5213, 0.8959], ["B", 0.6382, 0.2698, 0.6379], ["O", 0.0426, 0.94, 0.5073], ["O", 0.9737, 0.4559, 0.6019], ["O", 0.9848, 0.1944, 0.5108], ["O", 0.3165, 0.8379, 0.2413], ["Ti", 0.688, 0.3892, 0.0812], ["O", 0.858, 0.765, 0.1646], ["B", 0.2333, 0.2147, 0.2797], ["O", 0.6607, 0.1827, 0.7017], ["B", 0.8979, 0.3781, 0.5866], ["B", 0.5089, 0.3636, 0.764], ["O", 0.5693, 0.3104, 0.0409], ["B", 0.7421, 0.0781, 0.9653], ["B", 0.3996, 0.8791, 0.3003], ["O", 0.4414, 0.6086, 0.8546], ["O", 0.8936, 0.2875, 0.6512], ["O", 0.2558, 0.8192, 0.0599], ["O", 0.73, 0.3123, 0.358], ["O", 0.6433, 0.0721, 0.91], ["O", 0.6432, 0.5075, 0.153], ["O", 0.2207, 0.9972, 0.4801], ["O", 0.5018, 0.8749, 0.2571], ["B", 0.9407, 0.8226, 0.1186], ["O", 0.2971, 0.282, 0.3395], ["O", 0.1628, 0.359, 0.8315], ["O", 0.238, 0.1311, 0.883], ["O", 0.3947, 0.4246, 0.4128], ["O", 0.1435, 0.3708, 0.6391], ["Ti", 0.0217, 0.2586, 0.3823], ["B", 0.0207, 0.8904, 0.9478], ["O", 0.9329, 0.8849, 0.3584], ["O", 0.5834, 0.4818, 0.4674], ["B", 0.5635, 0.5625, 0.5461], ["B", 0.8025, 0.2941, 0.2761], ["B", 0.3241, 0.7896, 0.141], ["O", 0.3914, 0.3549, 0.9756], ["O", 0.7294, 0.849, 0.9128], ["O", 0.7567, 0.7758, 0.7383], ["B", 0.7626, 0.7171, 0.1402], ["B", 0.7571, 0.8626, 0.8056], ["O", 0.7003, 0.6773, 0.2231], ["O", 0.366, 0.0954, 0.7466], ["O", 0.5184, 0.6166, 0.2461], ["O", 0.1134, 0.9455, 0.3278], ["O", 0.8701, 0.6451, 0.6], ["O", 0.6302, 0.9095, 0.3987], ["O", 0.7625, 0.4337, 0.9595], ["O", 0.1383, 0.1556, 0.0411], ["O", 0.6807, 0.2739, 0.537], ["B", 0.1261, 0.4801, 0.3422], ["B", 0.2771, 0.1511, 0.7827], ["O", 0.8306, 0.1143, 0.9145], ["O", 0.5645, 0.0865, 0.4249], ["B", 0.4691, 0.485, 0.4641], ["O", 0.2678, 0.1736, 0.1837], ["O", 0.8282, 0.3935, 0.5016], ["B", 0.2848, 0.4965, 0.2196], ["O", 0.5237, 0.9914, 0.7401], ["B", 0.7179, 0.5009, 0.8852], ["B", 0.3833, 0.5211, 0.8179], ["B", 0.6826, 0.7541, 0.948], ["B", 0.5988, 0.9135, 0.2922], ["O", 0.9778, 0.9266, 0.8528], ["O", 0.3742, 0.1034, 0.4665], ["O", 0.4506, 0.5708, 0.5363], ["O", 0.235, 0.2254, 0.7123], ["O", 0.0116, 0.8805, 0.1818], ["B", 0.656, 0.0023, 0.1206], ["O", 0.7767, 0.9642, 0.7651], ["B", 0.7434, 0.3287, 0.4665], ["O", 0.2748, 0.5174, 0.838], ["Ti", 0.6579, 0.038, 0.7042]]}, "structure_after_r2scan": {"lattice_angstrom": [[12.126, -0.393, -0.348], [-0.393, 13.41, -0.125], [-0.348, -0.125, 12.173]], "sites_fractional": [["B", 0.6204, 0.0247, 0.4343], ["B", 0.3197, 0.4118, 0.055], ["B", 0.6053, 0.6346, 0.2119], ["O", 0.7825, 0.3715, 0.2014], ["O", 0.5596, 0.3386, 0.6812], ["B", 0.1458, 0.1311, 0.9356], ["B", 0.1053, 0.5824, 0.5086], ["B", 0.3955, 0.6414, 0.2172], ["O", 0.4858, 0.2522, 0.3652], ["O", 0.6456, 0.0337, 0.5439], ["O", 0.1412, 0.5263, 0.5947], ["B", 0.4225, 0.0325, 0.7719], ["O", 0.8939, 0.2633, 0.3012], ["O", 0.6628, 0.5971, 0.6126], ["O", 0.1233, 0.5533, 0.4032], ["O", 0.3655, 0.7069, 0.1371], ["O", 0.1149, 0.9244, 0.9741], ["B", 0.4908, 0.1561, 0.3988], ["B", 0.1781, 0.3013, 0.7339], ["O", 0.0583, 0.6712, 0.5213], ["B", 0.03, 0.8981, 0.295], ["O", 0.4259, 0.4278, 0.7598], ["O", 0.582, 0.7133, 0.8613], ["O", 0.1874, 0.4417, 0.27], ["O", 0.2197, 0.427, 0.0036], ["B", 0.5367, 0.0223, 0.9372], ["O", 0.3125, 0.5849, 0.2632], ["O", 0.9366, 0.8424, 0.0064], ["O", 0.2501, 0.993, 0.1083], ["Ti", 0.7775, 0.6531, 0.7009], ["O", 0.3994, 0.9505, 0.387], ["O", 0.5354, 0.3245, 0.8741], ["O", 0.0747, 0.3798, 0.4079], ["B", 0.3964, 0.3085, 0.3713], ["O", 0.7802, 0.5873, 0.8305], ["O", 0.4357, 0.0185, 0.884], ["B", 0.9441, 0.1825, 0.6078], ["O", 0.9357, 0.0965, 0.6653], ["O", 0.1193, 0.1881, 0.3041], ["B", 0.9962, 0.8562, 0.4788], ["B", 0.224, 0.0902, 0.1201], ["O", 0.7432, 0.041, 0.0457], ["B", 0.1991, 0.9126, 0.0515], ["B", 0.2186, 0.4173, 0.8903], ["O", 0.6904, 0.7367, 0.0279], ["O", 0.6746, 0.953, 0.1929], ["O", 0.0461, 0.1322, 0.8784], ["B", 0.0897, 0.4399, 0.6271], ["B", 0.54, 0.6164, 0.8639], ["B", 0.1525, 0.9615, 0.4428], ["O", 0.94, 0.7983, 0.5507], ["B", 0.3491, 0.0248, 0.4393], ["Ti", 0.93, 0.0631, 0.8103], ["B", 0.9693, 0.7039, 0.5722], ["O", 0.3435, 0.4388, 0.1615], ["B", 0.5025, 0.3523, 0.9763], ["O", 0.5507, 0.9905, 0.0424], ["O", 0.6046, 0.5416, 0.9001], ["B", 0.6211, 0.2625, 0.6466], ["O", 0.0857, 0.9166, 0.5169], ["O", 0.9772, 0.4362, 0.6306], ["O", 0.9887, 0.187, 0.507], ["O", 0.3112, 0.8376, 0.2521], ["Ti", 0.6955, 0.4398, 0.11], ["O", 0.8398, 0.7912, 0.1617], ["B", 0.2288, 0.2021, 0.2849], ["O", 0.6373, 0.1805, 0.7075], ["B", 0.9006, 0.3594, 0.6058], ["B", 0.5069, 0.3628, 0.7738], ["O", 0.5785, 0.3577, 0.0626], ["B", 0.7324, 0.0718, 0.9394], ["B", 0.4021, 0.8918, 0.2953], ["O", 0.4322, 0.5949, 0.832], ["O", 0.9067, 0.2678, 0.6537], ["O", 0.2398, 0.8203, 0.0656], ["O", 0.7241, 0.3082, 0.3704], ["O", 0.6277, 0.0614, 0.8842], ["O", 0.6464, 0.5491, 0.174], ["O", 0.2476, 0.0116, 0.4802], ["O", 0.4987, 0.8865, 0.2422], ["B", 0.9278, 0.84, 0.1172], ["O", 0.2908, 0.2746, 0.3445], ["O", 0.1711, 0.3323, 0.8418], ["O", 0.2409, 0.1247, 0.8812], ["O", 0.4092, 0.4064, 0.4094], ["O", 0.1492, 0.359, 0.649], ["Ti", 0.0209, 0.2521, 0.3816], ["B", 0.0066, 0.9003, 0.9449], ["O", 0.9643, 0.8511, 0.3685], ["O", 0.6049, 0.4668, 0.4687], ["B", 0.5895, 0.5441, 0.546], ["B", 0.8002, 0.3151, 0.2924], ["B", 0.3064, 0.7889, 0.1506], ["O", 0.3943, 0.3714, 0.9874], ["O", 0.7019, 0.8571, 0.8866], ["O", 0.7615, 0.7835, 0.7243], ["B", 0.7365, 0.7521, 0.1329], ["B", 0.738, 0.8675, 0.7812], ["O", 0.6706, 0.7216, 0.2155], ["O", 0.3406, 0.0857, 0.7269], ["O", 0.5019, 0.6295, 0.2509], ["O", 0.1226, 0.9557, 0.332], ["O", 0.908, 0.645, 0.6391], ["O", 0.6401, 0.9394, 0.3791], ["O", 0.7657, 0.4856, 0.9891], ["O", 0.1543, 0.1357, 0.0479], ["O", 0.6591, 0.2674, 0.5434], ["B", 0.1301, 0.4591, 0.3614], ["B", 0.2638, 0.1405, 0.7746], ["O", 0.8174, 0.1109, 0.8857], ["O", 0.5786, 0.1028, 0.3759], ["B", 0.4885, 0.4654, 0.4631], ["O", 0.2742, 0.1433, 0.209], ["O", 0.8186, 0.3785, 0.5303], ["B", 0.2794, 0.4896, 0.2328], ["O", 0.4973, 0.9948, 0.7049], ["B", 0.7196, 0.5392, 0.9069], ["B", 0.3765, 0.5042, 0.8087], ["B", 0.6604, 0.7683, 0.9261], ["B", 0.6026, 0.9254, 0.2715], ["O", 0.9613, 0.9372, 0.8497], ["O", 0.4034, 0.1165, 0.4552], ["O", 0.474, 0.5461, 0.5346], ["O", 0.2177, 0.2109, 0.71], ["O", 0.0099, 0.8886, 0.1838], ["B", 0.655, 0.9944, 0.0939], ["O", 0.748, 0.9602, 0.7375], ["B", 0.731, 0.3197, 0.4818], ["O", 0.2681, 0.4929, 0.8328], ["Ti", 0.637, 0.0453, 0.6897]]}, "run_times": ["r²SCAN and HSE06 on the channel's crystal in our DFT code (8 atoms): 46 s on 16 vCPUs (Intel Xeon).", "melt, quench and vibrations of the glass with PET-MAD, 6 runs (130 atoms): 2,050 to 2,421 s each on 4 vCPUs (Intel Xeon).", "r²SCAN relaxation of the glass in our DFT code, 6 runs (130 atoms): 234 to 874 s each on 16 vCPUs (AMD EPYC).", "levels of the glass in our DFT code, once with HSE06 and twice with dielectric-dependent PBE0, 6 runs (130 atoms): 256 to 439 s each on 16 vCPUs (AMD EPYC).", "melt and quench of the insulator on the channel with PET-MAD, 10 runs (258 atoms): 998 to 2,113 s each on 16 vCPUs (AMD EPYC, Intel Xeon).", "r²SCAN relaxation of the stack in our DFT code, 10 runs (258 atoms): 257 to 574 s each on 16 vCPUs (AMD EPYC, Intel Xeon)."]}